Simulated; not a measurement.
{"formula": "C9H15GdO12", "space_group": "Cc", "property": "core-level binding energy in X-ray photoemission", "of": {"line": "Gd 3d5/2"}, "method": {"name": "HSE06 without the valence electrons' spin–orbit coupling, with a core electron taken out of one atom in a supercell of 148 atoms, and the valence electrons relaxed (ΔSCF), but with at most seven electrons in that atom's 4f shell", "program": "The DFT code for the core holes, with the earlier builds' PAW data, and the DFT code for the rest", "known_error": "In our tests without moments, this calculation in HSE06 put 15 measured lines of elements past Ti too low by 0.4 to 2.8 eV. From a many-body calculation of the free atom, the DFT code estimates that HSE06 puts this level 5.1 eV (0.43%) too low, which isn't added."}, "notes": ["The spins were started in the crystal's ferromagnetic order. The calculated moment on Gd, if it is real, would split the line into a multiplet. The hole's spin is lined up with it in the cheaper way, and only that one energy is given. Whether the hole leaves its atom in the same spin state isn't checked.", "The hole leaves the supercell charged. The DFT code adds 0.63 eV for its periodic images, with the electrons' permittivity of 2.5 to 3.4 that it gives in PBEsol.", "Counted from the valence band's top, an energy tells as much of that top as of the atom's charge, and a spectrum that is counted from the Fermi level would lie higher.", "A real line of Gd is often split, since a hole can change the filling of the f shell or couple to it, and this gives only one energy for it.", "The energies are the calculation's own, with no measured line to set their scale. In the supercell, the DFT code's search for a lower state of the electrons was off. Satellites, vibrations and surfaces are left out.", "The remaining notes are on the crystal's structure and ground state.", "The gap in r²SCAN+rVV10 is typically 20 to 30% too narrow, by our tests.", "r²SCAN+rVV10 can choose the wrong magnetic order, or give one to a crystal that really has none."], "caution": "The crystal's structure or ground state is in some doubt; see the notes after the results.", "structure": {"cell": {"a": 11.049, "b": 17.7, "c": 7.022, "beta": 117.61}, "sites": [["Gd", "4a", 0.0006, 0.1679, -0.0012], ["H", "4a", 0.03, 0.0618, 0.3619], ["H", "4a", 0.1278, 0.2261, 0.723], ["H", "4a", 0.1552, 0.138, 0.7609], ["H", "4a", 0.1966, 0.1352, 0.47], ["H", "4a", 0.2385, 0.4914, 0.2981], ["H", "4a", 0.2423, 0.2168, 0.4515], ["H", "4a", 0.2824, 0.2481, 0.0891], ["H", "4a", 0.3543, 0.3985, 0.0473], ["H", "4a", 0.3435, 0.2913, 0.7369], ["H", "4a", 0.3795, 0.1103, 0.856], ["H", "4a", 0.3751, 0.4137, 0.7296], ["H", "4a", 0.3865, 0.1315, 0.356], ["H", "4a", 0.4295, 0.2208, 0.1396], ["H", "4a", 0.4355, 0.4695, 0.1838], ["H", "4a", 0.4628, 0.2323, 0.8178], ["C", "4a", 0.0667, 0.4407, 0.5834], ["C", "4a", 0.0699, 0.4227, 0.0885], ["C", "4a", 0.1346, 0.4917, 0.1693], ["C", "4a", 0.1347, 0.3661, 0.6564], ["C", "4a", 0.1471, 0.3504, 0.1778], ["C", "4a", 0.2224, 0.0091, 0.1615], ["C", "4a", 0.3663, 0.0104, 0.3394], ["C", "4a", 0.4325, 0.0577, 0.9208], ["C", "4a", 0.4361, 0.0781, 0.4219], ["O", "4a", 0.0647, 0.3071, 0.5792], ["O", "4a", 0.1003, 0.2911, 0.0678], ["O", "4a", 0.1528, 0.1853, 0.8306], ["O", "4a", 0.1638, 0.0706, 0.0864], ["O", "4a", 0.1673, 0.0551, 0.5944], ["O", "4a", 0.1696, 0.1802, 0.3795], ["O", "4a", 0.2548, 0.3532, 0.354], ["O", "4a", 0.2605, 0.364, 0.7905], ["O", "4a", 0.3786, 0.253, 0.19], ["O", "4a", 0.3968, 0.2587, 0.6889], ["O", "4a", 0.4211, 0.4153, 0.1903], ["O", "4a", 0.4543, 0.4306, 0.7126]], "relaxed_in": "r²SCAN+rVV10", "starting_structure": "a measured one from the Crystallography Open Database"}, "values": {"binding_energy_from_the_valence_band_top_eV": 1181.05, "counted_from": "the valence band's top"}, "ground_state": {"method": "r²SCAN+rVV10", "program": "dft", "energy_above_hull_meV_per_atom": 69, "magnetic_order": "ferromagnetic", "kind_of_order_is_decided_in_this_method": false}, "notes_on_the_results": {"notes": ["The 4f shell of the atom with the hole is limited to the seven electrons of Gd³⁺, as in the final state of the main line. The hole would otherwise draw in more. The limit also keeps the empty 4f orbitals out of ordinary bonding, which may make the energy a little too high.", "The remaining notes are on the crystal's structure and ground state.", "The magnetic order is undecided, since the lowest states are too close to rank with confidence."]}, "run_times": {"this_property": ["HSE06 single point (74 atoms, 10 k-points, spin-polarised): 2.1 min on 16 vCPUs (Intel Xeon).", "PBEsol DFPT permittivity and Born charges with their ground state (74 atoms, 16 k-points, further k-points of its own for the field's response, spin-polarised): 3.0 min on 16 vCPUs (Intel Xeon).", "pydefect, image-charge correction: 2 s on 4 vCPUs (AMD EPYC).", "r²SCAN+rVV10 single point (74 atoms, 10 k-points, spin-polarised): 32 s on 16 vCPUs (Intel Xeon).", "r²SCAN single point (74 atoms, 10 k-points, spin-polarised): 18 s on 16 vCPUs (Intel Xeon).", "HSE06 ΔSCF core-level binding energy from a ground state and a core-hole run (148 atoms, 5 k-points, spin-polarised): 5.5 min on 16 vCPUs (Intel Xeon).", "Together these used 3.0 vCPU-hours."]}}